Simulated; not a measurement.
{"formula": "KTlCl4", "space_group": "I4_1/a", "property": "relaxed structure and formation energy", "method": {"name": "r²SCAN+rVV10", "program": "our DFT code", "known_error": "On compounds with a large volume per atom in our tests, it missed measured formation enthalpies by 0.06 eV per atom and volumes by 1.7% on average. Its competing phases and elements may have used one too. Put on one zero, their energies agreed within 0.13 meV per atom in nine of ten, but about one magnetic run in fifty ended in another state."}, "notes": ["A learned potential took the relaxation's first steps, and DFT finished it. No distortion of lower symmetry was looked for, except any that an order of spins or orbitals brings, so the crystal may be unstable against one.", "The values with spin–orbit coupling rest on a further run, with no atom moved. All the others leave it out. In our tests on six compounds, our DFT code and VASP differed by 0.01 eV per atom on average in the coupling's effect on the formation energy.", "The hull is built from a list of measured and predicted phases of these elements, in the same method. Most of those were relaxed by a learned potential and then loosely by DFT, which in a few left the potential's cell as it was.", "Without spin–orbit coupling, which lowers free atoms of Tl, Pb, Bi and Po, the cohesive energy is too high.", "The formation energy is relative to bcc K, hcp Tl and Cl₂ molecules.", "The gap of a halide in r²SCAN+rVV10 is typically 25 to 35% too narrow, by our tests."], "structure": {"origin_choice": 2, "cell": {"a": 6.888, "c": 14.901}, "sites": [["K", "4a", 0, 0.25, 0.125], ["Tl", "4b", 0, 0.25, 0.625], ["Cl", "16f", 0.1733, 0.0037, 0.7138]], "relaxed_in": "r²SCAN+rVV10", "before_relaxation": {"source": "a measured one from the Crystallography Open Database", "space_group": "I4_1/a", "origin_choice": 2, "cell": {"a": 6.892, "c": 15.327}, "sites": [["K", "4a", 0, 0.25, 0.125], ["Tl", "4b", 0, 0.25, 0.625], ["Cl", "16f", 0.1615, 0.0018, 0.7102]]}}, "values": {"formation_energy_eV_per_atom": -1.424, "energy_above_hull_meV_per_atom": 0, "cohesive_energy_eV_per_atom": 2.84, "band_gap_eV": 2.73, "gap_is_direct": true, "least_direct_gap_eV": 2.73, "density_g_per_cm3": 3.62, "volume_Å3_per_atom": 29.46, "magnetic_order": "none", "formation_energy_with_spin_orbit_eV_per_atom": -1.414, "band_gap_with_spin_orbit_eV": 2.72, "least_direct_gap_with_spin_orbit_eV": 2.72, "dimensions_of_bonding": 3, "is_polar": false, "nearest_neighbours_Å": {"Tl–Cl": 2.46, "K–Cl": 3.14}, "neighbours": {"K": "8 Cl (4 at 3.14 and 4 at 3.20 Å) [KCl₈ triangular dodecahedron]", "Tl": "4 Cl at 2.46 Å [TlCl₄ tetrahedron, angles 107 to 115°]", "Cl": "1 Tl at 2.46 Å and 2 K at 3.14 and 3.20 Å"}, "lowest_mixture_of_other_formulas": [{"formula": "K3TlCl6", "space_group": "P2_1/c", "share_of_atoms": 0.556, "formation_energy_eV_per_atom": -1.805, "structure_is_by_analogy": true}, {"formula": "TlCl3", "space_group": "C2/m", "share_of_atoms": 0.444, "formation_energy_eV_per_atom": -0.939, "structure_is_from": "the Materials Project"}], "energy_above_that_mixture_meV_per_atom": -4}, "measured": ["Measured at an unlisted temperature: a = 6.892 Å and c = 15.327 Å (Acta Chemica Scandinavica A 34, 75, 1980; COD 1527421). The relaxed volume is 2.9% smaller. In the measured cell, the relaxed fractional coordinates put every atom within 0.10 Å of its measured place.", "Measured: volume 30.33 Å³/atom (diffraction)."], "notes_on_the_results": {"notes": ["Only estimates put some other structures of this formula higher, so one may still be lower. They rest on stored DFT results in our DFT code's r²SCAN, shifted by a fit to the scale of our DFT code's r²SCAN+rVV10. Only the shift depends on structures that a learned potential relaxed. The nearest are in space groups Pnna and P2_1/c, and are estimated to lie about 10 and 10 meV per atom higher.", "The relaxed crystal is itself among the listed phases, one from the Materials Project, and the Materials Project or the COD lists a sample in its space group.", "No moments survive from a start with parallel spins.", "The band gap is direct, at Γ."]}, "run_times": {"relaxation_and_ground_state": ["Our DFT code, r²SCAN+rVV10 single point, 3 runs (12 atoms): from 7 s (16 k-points) to 13 s (128 k-points) on 4 vCPUs (AMD EPYC), summing to 31 s.", "Our DFT code, r²SCAN+rVV10 relaxation (12 atoms, 32 k-points, 5 steps): 6 s on 16 vCPUs (AMD EPYC).", "Our DFT code, r²SCAN+rVV10 single point with band energies (12 atoms, 32 k-points, bands at 34 k-points): 8 s on 16 vCPUs (AMD EPYC).", "Our DFT code, r²SCAN+rVV10 single point with band energies (12 atoms, 32 k-points, bands at 4 k-points): 10 s on 4 vCPUs (AMD EPYC).", "Our DFT code, r²SCAN+rVV10+SOC single point with band energies (12 atoms, 16 k-points, bands at 7 k-points): 7 s on 16 vCPUs (AMD EPYC).", "Together these used 8.3 vCPU-minutes."]}}